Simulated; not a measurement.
{"formula": "La5Sn3C", "space_group": "P6_3/mcm", "property": "plasma frequency and Fermi velocity", "method": {"name": "r²SCAN", "program": "The DFT code and BoltzTraP2 26.3.1", "known_error": "In our tests on 28 metals, its plasma frequencies missed the measured ones by 13% in the median and were mostly too high, most of all in the magnets Fe and FeSn, at 1.7 and 2.6 times the measured."}, "notes": ["BoltzTraP2 interpolated the bands from 240 irreducible k-points. The sums over the Fermi surface are at 300 K, without spin–orbit coupling. The plasma frequency is Drude's, unscreened. All electrons are taken to have one mean free path λ, which isn't calculated. Correlations that make electrons heavier are left out.", "These are the figures of the magnetic order that is given, and can change much with that order."], "caution": "The crystal's structure or ground state is in some doubt; see the notes after the results.", "values": {"plasma_frequency_eV": 1.14, "rms_fermi_velocity_1e5_m_per_s": 1.45, "resistivity_times_mean_free_path_1e-16_ohm_m2": 61.0, "lowest_plasma_frequency_eV": 0.83, "highest_plasma_frequency_eV": 1.6, "resistivity_times_mean_free_path_along_best_axis_1e-16_ohm_m2": 33.0, "resistivity_times_mean_free_path_along_worst_axis_1e-16_ohm_m2": 106, "spin_polarisation_of_current_percent": -76}, "structure": {"cell": {"a": 9.503, "c": 7.036}, "sites": [["La", "4d", "1/3", "2/3", 0], ["La", "6g", 0.2126, 0, 0.25], ["Sn", "6g", 0.5858, 0, 0.25], ["C", "2b", 0, 0, 0]], "relaxed_in": "r²SCAN", "starting_structure": "a calculated one from the Materials Project"}, "ground_state": {"method": "r²SCAN", "program": "dft", "energy_above_hull_meV_per_atom": 47, "magnetic_order": "ferromagnetic"}, "notes_on_the_results": {"notes": ["The plasma frequency is 0.83 eV in the ab plane and 1.60 along c, with a root mean square of 1.14.", "The resistivity times λ is 106 × 10⁻¹⁶ Ω m² in the ab plane and 33.0 along c, with a harmonic mean of 61.0.", "The mean plasma frequency is 0.40 eV for the majority spin and 1.07 eV for the minority spin, which add in squares. In these sums the two spins have 0.11 and 0.61 states per eV and atom, with root-mean-square velocities of 1.31 and 1.48 × 10⁵ m/s. With one relaxation time, the current's spin polarisation is 76%, in favour of the minority spin.", "The remaining notes are on the crystal's structure and ground state.", "DFT often gives a metal weak moments that the real one lacks, so this one's may not be real."]}, "run_times": {"this_property": ["r²SCAN single point with band energies, 7 runs (18 atoms, 189 k-points, spin-polarised): from 38 s (bands at 20 k-points) to 2.1 min (bands at 320 k-points) on 16 vCPUs (AMD EPYC), summing to 10 min.", "BoltzTraP2, band interpolation and Boltzmann transport, 4 runs (18 atoms): from 3 s (20 bands, 20 irreducible k-points) to 5 s (21 bands, 240 irreducible k-points) on 4 vCPUs (AMD EPYC), summing to 15 s.", "Together these used 2.7 vCPU-hours."]}}